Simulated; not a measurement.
{"material": "HfO2 with N on 3.12% of the anion sites and compensating vacancies on 1.56% of the O sites, as a (111) film at +2% biaxial strain", "series": ["Fluorite oxides with 2 N on anion sites and 1 anion vacancy, in a cell of 32 formula units, as a (111) film at +2% strain: the host changes", "HfO2 with 2 N on anion sites and 1 anion vacancy, in a cell of 32 formula units, as a (111) film: the strain changes"], "method": "Plane-wave PAW DFT in our DFT code, with static nuclei, in a neutral periodic cell of 32 formula units, Hf32O61N2. Structures were searched with the learned potential PET-MAD, which also proposed the steps, and relaxed on r²SCAN+rVV10's forces at the k-point (¼, ¼, ¼). Values in r²SCAN, PBEsol and LDA are each relaxed again in that functional, on its own lattice, and HSE06's are single points on the r²SCAN+rVV10 structures. Energies, gaps and charges are taken on four k-points that include Γ, after a search for lower electronic states, which also tries spin in the main method, and in the others if the gap is narrow. A gap is between the last filled and the first empty level there, a defect's included. The smooth cutoff is centred at 570 eV, or 510 eV in HSE06. The film is a bulk cell with no surfaces, whose plane is held at this strain from the same composition's stress-free polar phase (positive is tensile). It can stretch and shear out of that plane. The polar phase's long axis is a, its polar and spacer layers alternate along b, and its polar axis is c. Space groups are those of the pure oxides. The starting state was tested for a plateau by relaxing its atoms further, towards 0.001 eV/Å, and then its cell if they moved, and any fall of over 0.5 meV per formula unit was kept. The reversed states and any minimum on a route weren't tested so. Coordinations are Hoppe's effective ones, with their weighted bond lengths. The dopants' and vacancies' sites aren't searched again in the reversed state, so it can differ in energy. Uniform reversal is a climbing elastic band on which the rows of anions along c are held in step, as is the ions' net shift along a and b. The atoms are otherwise free. A barrier is its top over the starting state. That top wasn't tested for a second unstable direction, so a lower way may lie beside it. The polarisation is half the charge that a reversal moves along c, by Berry phases. Those phases, and the images' and the reversed state's energies, are at (¼, ¼, ¼). The steepest slope is the field along c at which the band's own path would run downhill throughout. Nothing is relaxed in a field, so it only estimates the intrinsic coercive field. Real films switch by nuclei and moving walls, at lower fields. The free path holds no atoms, and its barrier depends on the cell's size. It was searched with PET-MAD, on which its way between the saddles rests. The other methods have only the saddle that is highest in the main one.", "known_errors": ["The checks against measurements give mean differences, for r²SCAN+rVV10 unless another method is named. Our marks were set beforehand. A value's is in brackets, and changes between compositions or stresses have to be within 50% of their size, with 80% going the right way.", "The polarisation by the tetragonal route, against spontaneous ones inferred from Y-doped HfO2 films: 12% off on 3 values (mark 20%). This met our marks.", "That polarisation, against √3 times the remanent one of (111) HfO2 films with Ce, Y or Zr: 2.1 times as large on 5 values (mark 20%); the changes are 46% off; 2 of 2 go the right way. This missed our marks. A remanent value counts only the part of a film that is polar and switches.", "The steepest slope of a uniform reversal's energy against its polarisation, on the route where it's least, against the coercive fields along c of (111) HfO2 films with Ce, Y or Zr: 7.7 times as large on 5 values (mark 50%). This missed our marks. Films switch by nuclei and moving walls.", "Barriers have no measured values. Other dopants weren't checked, nor the effects of vacancies or strain.", "VASP's r²SCAN+rVV10 differs by 4% on 22 barriers (of 74 meV per formula unit on average).", "In undoped crystals, on 24 barriers (of 106 meV per formula unit on average), the differences from the RPA are 5% for r²SCAN+rVV10, 7% for r²SCAN, 5% for PBEsol, 9% for LDA and 12% for HSE06.", "The free path is searched twice, the second time harder, and the lower sound one is kept. ", "Our DFT code warns that the Berry phases' mesh is coarse, but 2×2×4 k-points changed 15 polarisations by 0.3% at most.", "Another quasi-random arrangement of the dopants changed 48 uniform barriers by 11% on average, and 37 meV per formula unit at most."], "starting_state": {"r²SCAN+rVV10": {"a_b_c_A": [5.285, 5.063, 5.09], "angles_deg": [91.5, 91.3, 91.2], "volume_per_cation_site_A3": 34.02, "by_element": {"Hf": {"coordination": 6.6, "bond_A": 2.141, "bader_charge_e": 2.72}, "O": {"coordination": 3.4, "bond_A": 2.142, "bader_charge_e": -1.37}, "N": {"coordination": 3.8, "bond_A": 2.127, "bader_charge_e": -1.74}}, "mean_anion_shifts_from_fluorite_A": {"tetragonal_along_a": 0.346, "polar_along_c": 0.254, "antipolar_along_c": 0.257}, "mean_stress_in_the_plane_GPa": 7.2}, "gap_eV": {"r²SCAN+rVV10": 3.8, "HSE06": 4.78}}, "uniform_reversal": {"by the tetragonal structure": {"motion": "The threefold oxygens go back through their fluorite sites, and the same layers end polar.", "barrier_meV_per_formula_unit": {"r²SCAN+rVV10": 51.6, "r²SCAN": 46.2, "PBEsol": 47.4, "LDA": 50.3, "HSE06": 47.5}, "polarisation_uC_per_cm2": {"r²SCAN+rVV10": 45.2, "r²SCAN": 43.2, "PBEsol": 45.8, "LDA": 48.3}, "steepest_slope_as_a_field_there_and_back_MV_per_cm": {"r²SCAN+rVV10": [14.1, 12.1], "r²SCAN": [12.8, 12.0], "PBEsol": [13.4, 11.5], "LDA": [14.6, 12.5]}, "reversed_state's_energy_meV_per_formula_unit": {"r²SCAN+rVV10": -0.1, "r²SCAN": -1.0, "PBEsol": -1.0, "LDA": -0.1}, "r²SCAN+rVV10": {"tetragonal_minimum": "a distorted one, in which only 39% of the Hf and Zr that could have eight bonds keep them", "polarisation_normal_to_the_film_uC_per_cm2": 25.7, "anions'_mean_travel_against_the_cations_A": 0.503, "effective_charge_of_an_anion_over_that_travel_e": -1.94, "images": {"charge_switched_uC_per_cm2": [0.0, 7.3, 17.2, 28.5, 37.5, 45.4, 48.9, 56.3, 65.5, 70.9, 76.6, 83.5, 90.4], "energy_meV_per_formula_unit": [0.0, 13.2, 40.8, 51.5, 45.7, 32.5, 25.9, 34.5, 43.7, 38.9, 26.1, 8.9, -0.1], "largest_force_left_eV_per_A": 0.05}}, "top": {"r²SCAN+rVV10": {"a_b_c_A": [5.245, 5.092, 5.085], "angles_deg": [91.2, 91.8, 91.3], "volume_per_cation_site_A3": 33.92, "by_element": {"Hf": {"coordination": 6.2, "bond_A": 2.12, "bader_charge_e": 2.72}, "O": {"coordination": 3.2, "bond_A": 2.122, "bader_charge_e": -1.37}, "N": {"coordination": 3.7, "bond_A": 2.135, "bader_charge_e": -1.76}}, "mean_anion_shifts_from_fluorite_A": {"tetragonal_along_a": 0.324, "polar_along_c": 0.094, "antipolar_along_c": 0.129}, "mean_stress_in_the_plane_GPa": 2.7}, "gap_eV": {"r²SCAN+rVV10": 4.1, "HSE06": 5.08}}}, "with the layers changing roles": {"motion": "The spacer layers turn polar as the polar ones turn into spacers. Halfway is the Pbcn structure, or the tetragonal one where the antipolar shift vanishes.", "barrier_meV_per_formula_unit": {"r²SCAN+rVV10": 83.8, "r²SCAN": 60.4, "PBEsol": 81.4, "LDA": 117.2, "HSE06": 56.4}, "HSE06_along_the_band": {"about": "The r²SCAN+rVV10 top is image 8, where the start is 0. HSE06 was run on each inner image whose r²SCAN+rVV10 energy over the start is positive and exceeds 80% of HSE06's at that top, and its highest counts as its top. Its own path wasn't relaxed.", "energy_by_image_meV_per_formula_unit": {"3": 37.7, "4": 41.9, "5": 37.1, "6": 36.0, "7": 45.2, "8": 53.0, "9": 56.4, "10": 46.1}}, "another_way": "In r²SCAN+rVV10 this band keeps an antipolar shift halfway, as the Pbcn structure does. A second band to the same state, begun by the tetragonal structure, has a barrier of 53.7 meV per formula unit. So this route's other values aren't for the lowest way to that state.", "polarisation_uC_per_cm2": {"r²SCAN+rVV10": 45.8, "r²SCAN": 43.3, "PBEsol": 46.0, "LDA": 49.1}, "steepest_slope_as_a_field_there_and_back_MV_per_cm": {"r²SCAN+rVV10": [15.3, 14.0], "r²SCAN": [11.7, 11.1], "PBEsol": [15.0, 13.2], "LDA": [19.2, 17.3]}, "reversed_state's_energy_meV_per_formula_unit": {"r²SCAN+rVV10": 24.7, "r²SCAN": 23.2, "PBEsol": 26.0, "LDA": 28.6}, "antipolar_shift_near_halfway_A": {"r²SCAN+rVV10": 0.33, "r²SCAN": 0.35, "PBEsol": 0.33, "LDA": 0.3}, "r²SCAN+rVV10": {"polarisation_normal_to_the_film_uC_per_cm2": 26.1, "anions'_mean_travel_against_the_cations_A": 0.504, "effective_charge_of_an_anion_over_that_travel_e": -1.96, "images": {"charge_switched_uC_per_cm2": [0.0, 7.3, 15.5, 23.6, 31.4, 39.6, 45.9, 51.3, 56.5, 66.9, 76.3, 84.2, 91.5], "energy_meV_per_formula_unit": [0.0, 11.3, 36.9, 59.8, 72.7, 76.3, 77.4, 81.7, 84.0, 76.0, 56.2, 33.7, 24.7], "largest_force_left_eV_per_A": 0.05}}, "top": {"r²SCAN+rVV10": {"a_b_c_A": [5.464, 5.022, 5.161], "angles_deg": [91.1, 88.6, 89.5], "volume_per_cation_site_A3": 35.39, "by_element": {"Hf": {"coordination": 5.8, "bond_A": 2.092, "bader_charge_e": 2.72}, "O": {"coordination": 2.9, "bond_A": 2.094, "bader_charge_e": -1.37}, "N": {"coordination": 3.1, "bond_A": 2.074, "bader_charge_e": -1.73}}, "mean_anion_shifts_from_fluorite_A": {"tetragonal_along_a": 0.462, "polar_along_c": -0.066, "antipolar_along_c": 0.302}, "mean_stress_in_the_plane_GPa": 2.5}, "gap_eV": {"r²SCAN+rVV10": 3.56, "HSE06": 4.49}}}, "across the cation planes": {"motion": "The threefold oxygens go on through a plane of cations, by the Pbcm structure. That moves charge the opposite way to the other two routes.", "barrier_meV_per_formula_unit": {"r²SCAN+rVV10": 186.3, "r²SCAN": 193.9, "PBEsol": 181.0, "LDA": 183.8, "HSE06": 208.5}, "polarisation_uC_per_cm2": {"r²SCAN+rVV10": 70.8, "r²SCAN": 72.1, "PBEsol": 70.3, "LDA": 69.7}, "steepest_slope_as_a_field_there_and_back_MV_per_cm": {"r²SCAN+rVV10": [22.3, 18.2], "r²SCAN": [22.1, 18.6], "PBEsol": [21.6, 18.1], "LDA": [23.7, 19.6]}, "reversed_state's_energy_meV_per_formula_unit": {"r²SCAN+rVV10": 16.8, "r²SCAN": 16.7, "PBEsol": 15.3, "LDA": 15.7}, "r²SCAN+rVV10": {"polarisation_normal_to_the_film_uC_per_cm2": 40.3, "anions'_mean_travel_against_the_cations_A": 0.747, "effective_charge_of_an_anion_over_that_travel_e": -2.04, "images": {"charge_switched_uC_per_cm2": [0.0, 6.0, 15.1, 30.0, 49.7, 71.7, 94.0, 112.1, 126.0, 135.0, 141.5], "energy_meV_per_formula_unit": [0.0, 11.2, 52.7, 107.2, 162.5, 185.8, 162.1, 110.5, 59.7, 26.7, 16.8], "largest_force_left_eV_per_A": 0.06}}, "top": {"r²SCAN+rVV10": {"a_b_c_A": [5.295, 5.019, 5.046], "angles_deg": [92.5, 91.7, 91.5], "volume_per_cation_site_A3": 33.47, "by_element": {"Hf": {"coordination": 6.1, "bond_A": 2.125, "bader_charge_e": 2.7}, "O": {"coordination": 3.1, "bond_A": 2.116, "bader_charge_e": -1.36}, "N": {"coordination": 3.9, "bond_A": 2.11, "bader_charge_e": -1.72}}, "mean_anion_shifts_from_fluorite_A": {"tetragonal_along_a": 0.325, "polar_along_c": 0.627, "antipolar_along_c": 0.627}, "mean_stress_in_the_plane_GPa": 6.4}, "gap_eV": {"r²SCAN+rVV10": 3.62, "HSE06": 4.6}}}}, "easiest_uniform_route": {"r²SCAN+rVV10": "by the tetragonal structure", "LDA": "by the tetragonal structure", "HSE06": "by the tetragonal structure", "note": "r²SCAN+rVV10 counts the second band with the layers changing roles. The other methods have only the first bands."}, "lowest_free_path_found": {"search": "PET-MAD relaxed 14 paths, towards 3 reversed states. The one that was kept, by its r²SCAN+rVV10 top, began as the route by the tetragonal structure, taken as a moving front. It has 2 high summits in PET-MAD, of which r²SCAN+rVV10 refined 1. No path began from the second, lower band with the layers changing roles, which might have led to a lower one.", "barrier_meV_per_formula_unit": {"r²SCAN+rVV10": 37.1, "r²SCAN": 33.8, "PBEsol": 33.6, "LDA": 35.9, "HSE06": 35.3}, "r²SCAN+rVV10": {"barrier_eV_per_cell": 1.19, "barrier_over_the_lowest_uniform_one": 0.72, "rows_of_oxygen_at_the_top": {"under a fifth of the way": 3, "on their way": 5, "over four fifths of the way": 0}}, "top": {"r²SCAN+rVV10": {"a_b_c_A": [5.228, 5.069, 5.108], "angles_deg": [91.2, 91.8, 91.7], "volume_per_cation_site_A3": 33.8, "by_element": {"Hf": {"coordination": 6.4, "bond_A": 2.128, "bader_charge_e": 2.72}, "O": {"coordination": 3.3, "bond_A": 2.13, "bader_charge_e": -1.37}, "N": {"coordination": 3.7, "bond_A": 2.124, "bader_charge_e": -1.76}}, "mean_anion_shifts_from_fluorite_A": {"tetragonal_along_a": 0.321, "polar_along_c": 0.145, "antipolar_along_c": 0.14}, "mean_stress_in_the_plane_GPa": 2.9}, "gap_eV": {"r²SCAN+rVV10": 4.19, "HSE06": 5.18}}}, "changes": {"from": "HfO2 with N on 3.12% of the anion sites and compensating vacancies on 1.56% of the O sites, as a (111) film at 0% biaxial strain", "the barrier to uniform reversal by the tetragonal structure, in meV per formula unit": {"r²SCAN+rVV10": -19.3, "r²SCAN": -26.0, "PBEsol": -19.8, "LDA": -13.6, "HSE06": -20.2, "methods_agree_on_the_sign": "yes"}, "the barrier to uniform reversal with the layers changing roles, in meV per formula unit": {"r²SCAN+rVV10": -26.5, "r²SCAN": -27.6, "PBEsol": -23.2, "HSE06": -25.3, "methods_agree_on_the_sign": "yes among these, but there is no value in LDA", "note": "The other case's record lists a doubt on this."}, "the barrier to uniform reversal across the cation planes, in meV per formula unit": {"r²SCAN+rVV10": 1.6, "r²SCAN": -0.7, "PBEsol": -0.8, "LDA": 2.2, "HSE06": -0.1, "methods_agree_on_the_sign": "too close to tell"}, "the barrier on the lowest free path found, in meV per formula unit": {"methods_agree_on_the_sign": "yes", "note": "The two paths lead to different reversed states, by different routes, which the methods can rank differently."}, "the polarisation that reverses by the tetragonal structure, in μC/cm²": {"r²SCAN+rVV10": -4.8, "r²SCAN": -5.2, "PBEsol": -4.7, "LDA": -4.3, "methods_agree_on_the_sign": "yes"}, "the polarisation that reverses across the cation planes, in μC/cm²": {"r²SCAN+rVV10": 3.3, "r²SCAN": 3.5, "PBEsol": 3.1, "LDA": 2.6, "methods_agree_on_the_sign": "yes"}}, "r²SCAN+rVV10_structure_at_the_top_by_the_tetragonal_structure": {"cell_A": [[10.489, -0.059, -0.159], [-0.174, 10.181, -0.159], [-0.174, -0.059, 10.168]], "fractional_positions": {"Hf": "0.0118 0.0169 0.9976; 0.0134 0.0113 0.5064; 0.9844 0.2522 0.2614; 0.9825 0.2606 0.7671; 0.0104 0.5158 0.0050; 0.0182 0.5135 0.5132; 0.9950 0.7528 0.2606; 0.9886 0.7658 0.7696; 0.2299 0.0071 0.2541; 0.2429 0.9972 0.7472; 0.2641 0.2498 0.9977; 0.2656 0.2353 0.4923; 0.2339 0.5006 0.2557; 0.2465 0.4869 0.7525; 0.2539 0.7546 0.0015; 0.2678 0.7359 0.4968; 0.4937 0.9985 0.0208; 0.5134 0.9975 0.5056; 0.4950 0.2278 0.2816; 0.4917 0.2358 0.7612; 0.4831 0.5173 0.0073; 0.5162 0.4986 0.5106; 0.5105 0.7330 0.2678; 0.4885 0.7475 0.7605; 0.7432 0.9944 0.2608; 0.7308 0.9868 0.7756; 0.7547 0.2341 0.0092; 0.7653 0.2378 0.5119; 0.7541 0.5037 0.2707; 0.7281 0.4913 0.7774; 0.7441 0.7262 0.0196; 0.7685 0.7403 0.5156", "O": "0.1498 0.1421 0.1239; 0.1050 0.1325 0.3728; 0.1620 0.1204 0.6158; 0.1061 0.1438 0.8727; 0.0752 0.3967 0.1605; 0.1653 0.3859 0.4040; 0.0800 0.3918 0.6635; 0.1574 0.3998 0.9123; 0.1484 0.6397 0.1348; 0.1135 0.6318 0.3811; 0.1668 0.6194 0.6261; 0.0999 0.6467 0.8860; 0.0732 0.8958 0.1513; 0.1684 0.8838 0.4002; 0.0805 0.8921 0.6555; 0.1518 0.8971 0.9004; 0.4072 0.1543 0.1135; 0.4051 0.1033 0.6334; 0.3511 0.1184 0.8759; 0.3558 0.3969 0.1387; 0.4136 0.3565 0.4063; 0.3324 0.3454 0.6512; 0.4021 0.3662 0.8890; 0.3940 0.6568 0.1203; 0.3677 0.6048 0.3724; 0.4083 0.6105 0.6282; 0.3479 0.6184 0.8798; 0.3314 0.9022 0.1302; 0.4235 0.8405 0.4147; 0.3294 0.8464 0.6583; 0.4027 0.8624 0.8991; 0.6459 0.1332 0.1472; 0.6195 0.1230 0.3960; 0.6564 0.1290 0.6462; 0.6009 0.1220 0.8941; 0.6559 0.3736 0.3908; 0.5799 0.3846 0.6627; 0.6478 0.3815 0.9299; 0.6209 0.6263 0.3988; 0.6619 0.6246 0.6430; 0.5948 0.6253 0.8834; 0.5793 0.8875 0.1641; 0.6692 0.8800 0.4078; 0.5820 0.8845 0.6601; 0.6495 0.8738 0.9153; 0.8958 0.1130 0.1290; 0.8602 0.1151 0.3803; 0.9117 0.1350 0.6220; 0.8545 0.1201 0.8767; 0.8154 0.3452 0.1722; 0.9136 0.3603 0.4178; 0.8261 0.3627 0.6693; 0.9022 0.3631 0.9208; 0.8975 0.6094 0.1415; 0.8689 0.6165 0.3918; 0.9148 0.6318 0.6345; 0.8495 0.6160 0.8912; 0.8252 0.8433 0.1662; 0.9178 0.8599 0.4087; 0.8331 0.8694 0.6593; 0.8975 0.8720 0.9079", "N": "0.3699 0.1055 0.3721; 0.6344 0.5976 0.1416"}}, "run_times": ["tighter r²SCAN+rVV10 relaxations of the phases in our DFT code, 7 runs (95 atoms): 70 to 257 s each on 8 vCPUs (AMD EPYC 9755, Intel Xeon).", "one route's r²SCAN+rVV10 relaxations and elastic bands in our DFT code, with starts and steps from PET-MAD, 5 runs (95 atoms): 860 to 1,349 s each on 8 vCPUs (AMD EPYC 9755).", "a search for paths with PET-MAD, and its r²SCAN+rVV10 saddles in our DFT code, 2 runs (95 atoms): 1,274 to 2,060 s each on 16 vCPUs (AMD EPYC 9755, Intel Xeon 6975P-C).", "r²SCAN+rVV10 single points in our DFT code, with a search for lower electronic states and Bader charges (95 atoms): 2,347 s on 8 vCPUs (AMD EPYC 9755).", "the phases, bands and saddle relaxed again in r²SCAN, in our DFT code, with steps from PET-MAD (95 atoms): 3,296 s on 8 vCPUs (AMD EPYC 9755).", "tighter r²SCAN relaxations of the phases in our DFT code (95 atoms): 495 s on 8 vCPUs (AMD EPYC 9755).", "r²SCAN single points in our DFT code, with a search for lower electronic states (95 atoms): 1,523 s on 8 vCPUs (AMD EPYC 9755).", "the phases, bands and saddle relaxed again in PBEsol, in our DFT code, with steps from PET-MAD (95 atoms): 1,607 s on 8 vCPUs (AMD EPYC 9755).", "tighter PBEsol relaxations of the phases in our DFT code (95 atoms): 438 s on 8 vCPUs (AMD EPYC 9755).", "PBEsol single points in our DFT code, with a search for lower electronic states (95 atoms): 253 s on 8 vCPUs (AMD EPYC 9755).", "the phases, bands and saddle relaxed again in LDA, in our DFT code, with steps from PET-MAD (95 atoms): 1,946 s on 8 vCPUs (AMD EPYC 9755).", "tighter LDA relaxations of the phases in our DFT code (95 atoms): 206 s on 8 vCPUs (AMD EPYC 9755).", "LDA single points in our DFT code, with a search for lower electronic states (95 atoms): 230 s on 8 vCPUs (AMD EPYC 9755).", "HSE06 single points in our DFT code, with a search for lower electronic states, 2 runs (95 atoms): 73 to 91 s each on one H100.", "r²SCAN+rVV10 single points in our DFT code, with a search for lower electronic states and Berry phases (95 atoms): 3,092 s on 8 vCPUs (AMD EPYC 9755).", "r²SCAN single points in our DFT code, with a search for lower electronic states and Berry phases (95 atoms): 3,387 s on 8 vCPUs (AMD EPYC 9755).", "PBEsol single points in our DFT code, with a search for lower electronic states and Berry phases (95 atoms): 743 s on 8 vCPUs (AMD EPYC 9755).", "LDA single points in our DFT code, with a search for lower electronic states and Berry phases (95 atoms): 858 s on 8 vCPUs (AMD EPYC 9755).", "r²SCAN+rVV10 single points in our DFT code, with a search for lower electronic states (95 atoms): 305 s on 8 vCPUs (AMD EPYC 9755)."]}